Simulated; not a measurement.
{"formula": "C11H9Br3Cu2N2O2", "space_group": "P-1", "property": "magnetic ground state among collinear orders", "method": {"name": "r²SCAN+rVV10", "program": "dft", "known_error": "On insulators without a U in our tests, it told rightly whether a magnet has a net moment or is an antiferromagnet in 124 of 135, missed measured ordered moments by 0.4 μB on average, and gave an order to 9 of 22 that really have none. Its competing phases and elements may have used any of our builds. Put on one zero, their energies agreed within 0.13 meV per atom in nine of ten, but about one magnetic run in fifty ended in another state."}, "notes": ["The moments are spins alone, and a site's is that within a sphere whose radius is about 0.4 of its atom's shortest bond.", "A label such as N1 counts that element's sites, in the structure's order.", "r²SCAN binds monovalent Cu in oxides too weakly against divalent Cu and the metal, by about 0.1 eV for each Cu atom in our test against measurement. So it makes Cu₂O unstable against CuO and Cu, though the real one is stable. r²SCAN binds monovalent Cu in halides too weakly against divalent Cu and the metal, by 0.3 to 0.5 eV for each Cu atom in our tests against measurement. So it makes the real CuCl, CuBr and CuI unstable, and halides with less Cu too stable.", "Without a U, the gap in r²SCAN+rVV10 of a compound with moments on an open d shell can be several times too narrow."], "caution": "Some of these results are doubtful; see the notes after them.", "values": {"magnetic_order": "ferromagnetic", "kind_of_order_is_decided_in_this_method": false, "net_moment_μB_per_formula_unit": 2.0, "magnetisation_T": 0.066, "site_moments_μB": {"N1": 0.06, "N2": 0.06, "Cu1": 0.6, "Cu2": 0.58, "O1": 0.13, "Br1": 0.08, "Br2": 0.07, "Br3": 0.15}, "list_of_orders": [{"order": "spins opposed in none of the Cu1–Cu2 pairs at 2.95 Å, all of the Cu1–Cu1 pairs at 3.53 Å, none of the Cu2–Cu2 pairs at 3.63 Å, all of the Cu1–Cu2 pairs at 6.06 Å and all at 8.13 Å", "energy_meV_per_magnetic_atom": -0.6}, {"order": "spins opposed in none of the Cu1–Cu2 pairs at 2.95 Å, all of the Cu1–Cu1 pairs at 3.53 Å, none of the Cu2–Cu2 pairs at 3.63 Å, none of the Cu1–Cu2 pairs at 6.06 Å and none at 8.13 Å", "energy_meV_per_magnetic_atom": -0.5}, {"order": "spins opposed in none of the Cu1–Cu2 pairs at 2.95 Å, none of the Cu1–Cu1 pairs at 3.53 Å, none of the Cu2–Cu2 pairs at 3.63 Å, none of the Cu1–Cu2 pairs at 6.06 Å and all at 8.13 Å", "energy_meV_per_magnetic_atom": -0.3}, {"order": "parallel spins", "energy_meV_per_magnetic_atom": 0}, {"order": "spins opposed in all of the Cu1–Cu2 pairs at 2.95 Å, none of the Cu1–Cu1 pairs at 3.53 Å, none of the Cu2–Cu2 pairs at 3.63 Å, none of the Cu1–Cu2 pairs at 6.06 Å and none at 8.13 Å", "energy_meV_per_magnetic_atom": 8.4}]}, "structure": {"cell": {"a": 8.773, "b": 9.596, "c": 10.014, "alpha": 73.37, "beta": 70.52, "gamma": 63.53}, "sites": [["N", "2i", 0.0791, 0.2625, 0.3442], ["N", "2i", 0.3821, 0.8765, 0.867], ["H", "2i", 0.0708, 0.2911, 0.68], ["H", "2i", 0.0824, 0.7335, 0.0807], ["H", "2i", 0.1749, 0.6998, 0.6413], ["H", "2i", 0.1761, 0.9546, 0.0389], ["H", "2i", 0.2395, 0.532, 0.3119], ["H", "2i", 0.2522, 0.5269, 0.921], ["H", "2i", 0.2849, 0.4074, 0.6564], ["H", "2i", 0.4961, 0.5625, 0.7175], ["H", "2i", 0.5023, 0.1293, 0.4976], ["Cu", "2i", 0.1729, 0.0315, 0.3589], ["Cu", "2i", 0.4657, 0.0481, 0.8206], ["C", "2i", 0.0283, 0.4168, 0.6758], ["C", "2i", 0.0888, 0.6421, 0.6527], ["C", "2i", 0.1477, 0.4808, 0.6621], ["C", "2i", 0.1456, 0.4839, 0.3205], ["C", "2i", 0.1957, 0.3227, 0.3318], ["C", "2i", 0.1953, 0.7386, 0.9957], ["C", "2i", 0.2454, 0.8628, 0.9726], ["C", "2i", 0.2883, 0.6258, 0.906], ["C", "2i", 0.3796, 0.2009, 0.3443], ["C", "2i", 0.4268, 0.6434, 0.7941], ["C", "2i", 0.472, 0.7695, 0.7782], ["O", "2i", 0.3904, 0.0499, 0.3488], ["O", "2i", 0.3951, 0.2142, 0.4751], ["Br", "2i", 0.0746, 0.9995, 0.6582], ["Br", "2i", 0.2665, 0.1968, 0.0018], ["Br", "2i", 0.3799, 0.7719, 0.2956]], "relaxed_in": "r²SCAN+rVV10", "starting_structure": "a measured one from the Crystallography Open Database"}, "ground_state": {"method": "r²SCAN+rVV10", "program": "dft", "energy_above_hull_meV_per_atom": 237}, "notes_on_the_results": {"notes": ["By their coarse meshes of k-points, the list's energies can be several meV off.", "The magnetic order is undecided, since the lowest states are too close to rank with confidence. One of them has opposed spins and no net moment, and the values are for another.", "No state is clearly lower than this one, of those found from 35 collinear starts. The list's distances and energies, per Cu, are from rougher runs with fewer k-points, on the structure relaxed from parallel spins. With the full k-points, and relaxed only where that promised a gain, the best other state lies 0.3 meV per Cu lower. That is so slight that parallel spins are shown by convention. The gap depends on the order: in r²SCAN+rVV10 and on the same k-points, another state, with opposed spins and no net moment, has a gap that is 0.11 eV wider. The list leaves out further states, from −0.2 up."]}}